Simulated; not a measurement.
{"material": "amorphous Ta₀.₉Si₀.₁O₂.₄₅ on 4H-SiC", "family": "amorphous insulators on GaN and silicon carbide", "design": {"channel": "4H-SiC", "host": "Ta", "guest": "Si", "share": 0.1, "nitrogen": 0}, "what": "one periodic stack of amorphous Ta₀.₉Si₀.₁O₂.₄₅ and 4H-SiC(0001), with two interfaces", "formula": "Ta24C120H24O78Si123", "method": "Quenched from the melt with the learned potential PET-MAD, and partly relaxed in r²SCAN with the channel's inner planes held. The barriers use this stack's line-up, HSE06 edges for the channel, and dielectric-dependent PBE0 edges for the vibrating glass. The channel is two mirrored halves, whose backs are capped with hydrogen and face each other across a gap.", "check_against_measurements": {"summary": "Barriers for holes were compared with 18 photoemission values from three groups, mostly of simple oxides on GaN. A change of insulator within one group's values was 0.63 eV off, against 1.03 eV for predicting no change, but among the metal oxides alone it was hardly better than predicting no change. Barriers for electrons failed the same check (1.6 eV off, no better than no change), and oxynitrides, the interface's own dipole and the other properties are unchecked.", "properties": {"barrier for holes": {"bar": "missed, with an error in a change of 0.63 eV, where 0.5 was allowed and predicting no change gives 1.03", "least_change_taken_as_resolved": "0.65 eV"}}, "failed": {"barrier for electrons": "an error in a change of 1.63 eV, against a bar of 0.50 and 1.60 for predicting no change"}}, "known_limit": "Against 12 measured cases on GaN and SiC, ten of this method's conduction edges were within about 0.8 eV, as often high as low. MgO's was about 3 eV too low, and that of an oxide of Al and Ti 1.5 eV too high. So a change in the barrier for electrons between insulators was no better than predicting none.", "caveats": ["By our own rule, a cell is partly crystallised if its cations' strongest Bragg peak is over half a perfect crystal's. Glassy ones have 0.15 to 0.4 of it, and some lie between.", "The hybrid's gaps of these glasses can miss those of real films by about 2 eV either way. Silica's is 9.9 eV against a measured 8.9 (Afanas'ev and Stesmans, 2000), and MgO's barriers on GaN are 2.3 eV for holes and 0.1 for electrons, against a measured 1.2 and 2.8 (Supardan and colleagues, 2019)."], "quench_ps": 13.8, "partly_crystallised": false, "strongest_bragg_peak_of_the_cations": 0.418, "barriers_ev": {"electrons": 0.49, "holes": 2.161}, "r2scan_gap_at_one_k_point_ev": 2.703, "largest_force_left_ev_angstrom": 0.117, "structure_from_learned_potential": {"lattice_angstrom": [[9.228, 5.328, 0.0], [-9.228, 5.328, 0.0], [0.0, 0.0, 45.214]], "sites_fractional": [["Si", 0.9986, 0.4995, 0.6076], ["Si", 0.1612, 0.836, 0.6063], ["Si", 0.9953, 0.0006, 0.6046], ["Si", 0.1621, 0.3333, 0.6061], ["Si", 0.3325, 0.6704, 0.6067], ["Si", 0.3321, 0.1714, 0.6061], ["Si", 0.4994, 0.5004, 0.6061], ["Si", 0.6611, 0.8324, 0.6059], ["Si", 0.4973, 0.9994, 0.6061], ["Si", 0.661, 0.3321, 0.6073], ["Si", 0.8299, 0.6707, 0.6053], ["Si", 0.8338, 0.1715, 0.6067], ["C", 0.164, 0.6684, 0.5934], ["C", 0.3311, 0.0024, 0.5931], ["C", 0.1644, 0.1679, 0.5923], ["C", 0.3317, 0.501, 0.5935], ["C", 0.4977, 0.8344, 0.5915], ["C", 0.4985, 0.335, 0.5917], ["C", 0.6628, 0.6673, 0.5916], ["C", 0.8283, 0.001, 0.5926], ["C", 0.6646, 0.1679, 0.5931], ["C", 0.8307, 0.5006, 0.5941], ["C", 0.9965, 0.8343, 0.591], ["C", 0.9988, 0.3357, 0.5915], ["Si", 0.166, 0.6667, 0.5511], ["Si", 0.333, 0.0004, 0.5508], ["Si", 0.1664, 0.167, 0.5505], ["Si", 0.333, 0.5002, 0.551], ["Si", 0.4997, 0.8335, 0.5503], ["Si", 0.4999, 0.3337, 0.5504], ["Si", 0.6658, 0.6667, 0.5502], ["Si", 0.8321, 0.0002, 0.5506], ["Si", 0.6664, 0.167, 0.551], ["Si", 0.8329, 0.4997, 0.5512], ["Si", 0.9994, 0.8333, 0.55], ["Si", 0.9998, 0.3339, 0.5504], ["C", 0.1667, 0.5, 0.5366], ["C", 0.3333, 0.8333, 0.5366], ["C", 0.1667, 1.0, 0.5366], ["C", 0.3333, 0.3333, 0.5366], ["C", 0.5, 0.6667, 0.5366], ["C", 0.5, 0.1667, 0.5366], ["C", 0.6667, 0.5, 0.5366], ["C", 0.8333, 0.8333, 0.5366], ["C", 0.6667, 1.0, 0.5366], ["C", 0.8333, 0.3333, 0.5366], ["C", 0.0, 0.6667, 0.5366], ["C", 0.0, 0.1667, 0.5366], ["Si", 0.1667, 0.5, 0.4947], ["Si", 0.3333, 0.8333, 0.4947], ["Si", 0.1667, 1.0, 0.4947], ["Si", 0.3333, 0.3333, 0.4947], ["Si", 0.5, 0.6667, 0.4947], ["Si", 0.5, 0.1667, 0.4947], ["Si", 0.6667, 0.5, 0.4947], ["Si", 0.8333, 0.8333, 0.4947], ["Si", 0.6667, 1.0, 0.4947], ["Si", 0.8333, 0.3333, 0.4947], ["Si", 0.0, 0.6667, 0.4947], ["Si", 0.0, 0.1667, 0.4947], ["C", 0.1667, 0.6667, 0.4808], ["C", 0.3333, 0.0, 0.4808], ["C", 0.1667, 0.1667, 0.4808], ["C", 0.3333, 0.5, 0.4808], ["C", 0.5, 0.8333, 0.4808], ["C", 0.5, 0.3333, 0.4808], ["C", 0.6667, 0.6667, 0.4808], ["C", 0.8333, 0.0, 0.4808], ["C", 0.6667, 0.1667, 0.4808], ["C", 0.8333, 0.5, 0.4808], ["C", 0.0, 0.8333, 0.4808], ["C", 0.0, 0.3333, 0.4808], ["Si", 0.1667, 0.6667, 0.439], ["Si", 0.3333, 0.0, 0.439], ["Si", 0.1667, 0.1667, 0.439], ["Si", 0.3333, 0.5, 0.439], ["Si", 0.5, 0.8333, 0.439], ["Si", 0.5, 0.3333, 0.439], ["Si", 0.6667, 0.6667, 0.439], ["Si", 0.8333, 0.0, 0.439], ["Si", 0.6667, 0.1667, 0.439], ["Si", 0.8333, 0.5, 0.439], ["Si", 0.0, 0.8333, 0.439], ["Si", 0.0, 0.3333, 0.439], ["C", 1.0, 0.5, 0.4252], ["C", 0.1667, 0.8333, 0.4252], ["C", 0.0, 0.0, 0.4252], ["C", 0.1667, 0.3333, 0.4252], ["C", 0.3333, 0.6667, 0.4252], ["C", 0.3333, 0.1667, 0.4252], ["C", 0.5, 0.5, 0.4252], ["C", 0.6667, 0.8333, 0.4252], ["C", 0.5, 1.0, 0.4252], ["C", 0.6667, 0.3333, 0.4252], ["C", 0.8333, 0.6667, 0.4252], ["C", 0.8333, 0.1667, 0.4252], ["Si", 1.0, 0.5, 0.3834], ["Si", 0.1667, 0.8333, 0.3834], ["Si", 0.0, 0.0, 0.3834], ["Si", 0.1667, 0.3333, 0.3834], ["Si", 0.3333, 0.6667, 0.3834], ["Si", 0.3333, 0.1667, 0.3834], ["Si", 0.5, 0.5, 0.3834], ["Si", 0.6667, 0.8333, 0.3834], ["Si", 0.5, 1.0, 0.3834], ["Si", 0.6667, 0.3333, 0.3834], ["Si", 0.8333, 0.6667, 0.3834], ["Si", 0.8333, 0.1667, 0.3834], ["C", 0.1667, 0.6667, 0.3694], ["C", 0.3333, 0.0, 0.3694], ["C", 0.1667, 0.1667, 0.3694], ["C", 0.3333, 0.5, 0.3694], ["C", 0.5, 0.8333, 0.3694], ["C", 0.5, 0.3333, 0.3694], ["C", 0.6667, 0.6667, 0.3694], ["C", 0.8333, 0.0, 0.3694], ["C", 0.6667, 0.1667, 0.3694], ["C", 0.8333, 0.5, 0.3694], ["C", 0.0, 0.8333, 0.3694], ["C", 0.0, 0.3333, 0.3694], ["H", 0.1667, 0.6667, 0.3457], ["H", 0.3333, 0.0, 0.3457], ["H", 0.1667, 0.1667, 0.3457], ["H", 0.3333, 0.5, 0.3457], ["H", 0.5, 0.8333, 0.3457], ["H", 0.5, 0.3333, 0.3457], ["H", 0.6667, 0.6667, 0.3457], ["H", 0.8333, 0.0, 0.3457], ["H", 0.6667, 0.1667, 0.3457], ["H", 0.8333, 0.5, 0.3457], ["H", 0.0, 0.8333, 0.3457], ["H", 0.0, 0.3333, 0.3457], ["Si", 0.0016, 0.508, 0.0019], ["Si", 0.1673, 0.8333, 0.9994], ["Si", 0.0058, 0.0071, 0.9992], ["Si", 0.1696, 0.336, 0.0008], ["Si", 0.3323, 0.6691, 1.0], ["Si", 0.3339, 0.1695, 0.0004], ["Si", 0.505, 0.5033, 0.0005], ["Si", 0.6656, 0.8328, 0.9998], ["Si", 0.5024, 0.9965, 0.9984], ["Si", 0.6686, 0.3373, 0.0017], ["Si", 0.8351, 0.674, 0.0015], ["Si", 0.8363, 0.1782, 0.9974], ["C", 0.1684, 0.6702, 0.0149], ["C", 0.336, 0.0014, 0.0122], ["C", 0.1686, 0.1697, 0.0153], ["C", 0.3361, 0.5031, 0.0133], ["C", 0.5006, 0.833, 0.0143], ["C", 0.5006, 0.3347, 0.0141], ["C", 0.6681, 0.6703, 0.0152], ["C", 0.835, 0.006, 0.0109], ["C", 0.6673, 0.1674, 0.013], ["C", 0.8341, 0.5052, 0.0151], ["C", 0.0039, 0.8395, 0.0136], ["C", 0.0021, 0.3383, 0.0134], ["Si", 0.1672, 0.6675, 0.0561], ["Si", 0.3339, 0.0, 0.055], ["Si", 0.1668, 0.1669, 0.0561], ["Si", 0.334, 0.5007, 0.0554], ["Si", 0.5001, 0.8331, 0.0556], ["Si", 0.4998, 0.3334, 0.0559], ["Si", 0.6666, 0.6673, 0.0562], ["Si", 0.8336, 0.0016, 0.0546], ["Si", 0.6668, 0.166, 0.0552], ["Si", 0.8334, 0.5011, 0.0563], ["Si", 0.0011, 0.8348, 0.0555], ["Si", 1.0, 0.3336, 0.0555], ["C", 0.1667, 0.5, 0.0695], ["C", 0.3333, 0.8333, 0.0695], ["C", 0.1667, 1.0, 0.0695], ["C", 0.3333, 0.3333, 0.0695], ["C", 0.5, 0.6667, 0.0695], ["C", 0.5, 0.1667, 0.0695], ["C", 0.6667, 0.5, 0.0695], ["C", 0.8333, 0.8333, 0.0695], ["C", 0.6667, 1.0, 0.0695], ["C", 0.8333, 0.3333, 0.0695], ["C", 0.0, 0.6667, 0.0695], ["C", 0.0, 0.1667, 0.0695], ["Si", 0.1667, 0.5, 0.1114], ["Si", 0.3333, 0.8333, 0.1114], ["Si", 0.1667, 1.0, 0.1114], ["Si", 0.3333, 0.3333, 0.1114], ["Si", 0.5, 0.6667, 0.1114], ["Si", 0.5, 0.1667, 0.1114], ["Si", 0.6667, 0.5, 0.1114], ["Si", 0.8333, 0.8333, 0.1114], ["Si", 0.6667, 1.0, 0.1114], ["Si", 0.8333, 0.3333, 0.1114], ["Si", 0.0, 0.6667, 0.1114], ["Si", 0.0, 0.1667, 0.1114], ["C", 0.1667, 0.6667, 0.1253], ["C", 0.3333, 0.0, 0.1253], ["C", 0.1667, 0.1667, 0.1253], ["C", 0.3333, 0.5, 0.1253], ["C", 0.5, 0.8333, 0.1253], ["C", 0.5, 0.3333, 0.1253], ["C", 0.6667, 0.6667, 0.1253], ["C", 0.8333, 0.0, 0.1253], ["C", 0.6667, 0.1667, 0.1253], ["C", 0.8333, 0.5, 0.1253], ["C", 0.0, 0.8333, 0.1253], ["C", 0.0, 0.3333, 0.1253], ["Si", 0.1667, 0.6667, 0.1671], ["Si", 0.3333, 0.0, 0.1671], ["Si", 0.1667, 0.1667, 0.1671], ["Si", 0.3333, 0.5, 0.1671], ["Si", 0.5, 0.8333, 0.1671], ["Si", 0.5, 0.3333, 0.1671], ["Si", 0.6667, 0.6667, 0.1671], ["Si", 0.8333, 0.0, 0.1671], ["Si", 0.6667, 0.1667, 0.1671], ["Si", 0.8333, 0.5, 0.1671], ["Si", 0.0, 0.8333, 0.1671], ["Si", 0.0, 0.3333, 0.1671], ["C", 1.0, 0.5, 0.1809], ["C", 0.1667, 0.8333, 0.1809], ["C", 0.0, 0.0, 0.1809], ["C", 0.1667, 0.3333, 0.1809], ["C", 0.3333, 0.6667, 0.1809], ["C", 0.3333, 0.1667, 0.1809], ["C", 0.5, 0.5, 0.1809], ["C", 0.6667, 0.8333, 0.1809], ["C", 0.5, 1.0, 0.1809], ["C", 0.6667, 0.3333, 0.1809], ["C", 0.8333, 0.6667, 0.1809], ["C", 0.8333, 0.1667, 0.1809], ["Si", 1.0, 0.5, 0.2227], ["Si", 0.1667, 0.8333, 0.2227], ["Si", 0.0, 0.0, 0.2227], ["Si", 0.1667, 0.3333, 0.2227], ["Si", 0.3333, 0.6667, 0.2227], ["Si", 0.3333, 0.1667, 0.2227], ["Si", 0.5, 0.5, 0.2227], ["Si", 0.6667, 0.8333, 0.2227], ["Si", 0.5, 1.0, 0.2227], ["Si", 0.6667, 0.3333, 0.2227], ["Si", 0.8333, 0.6667, 0.2227], ["Si", 0.8333, 0.1667, 0.2227], ["C", 0.1667, 0.6667, 0.2367], ["C", 0.3333, 0.0, 0.2367], ["C", 0.1667, 0.1667, 0.2367], ["C", 0.3333, 0.5, 0.2367], ["C", 0.5, 0.8333, 0.2367], ["C", 0.5, 0.3333, 0.2367], ["C", 0.6667, 0.6667, 0.2367], ["C", 0.8333, 0.0, 0.2367], ["C", 0.6667, 0.1667, 0.2367], ["C", 0.8333, 0.5, 0.2367], ["C", 0.0, 0.8333, 0.2367], ["C", 0.0, 0.3333, 0.2367], ["H", 0.1667, 0.6667, 0.2604], ["H", 0.3333, 0.0, 0.2604], ["H", 0.1667, 0.1667, 0.2604], ["H", 0.3333, 0.5, 0.2604], ["H", 0.5, 0.8333, 0.2604], ["H", 0.5, 0.3333, 0.2604], ["H", 0.6667, 0.6667, 0.2604], ["H", 0.8333, 0.0, 0.2604], ["H", 0.6667, 0.1667, 0.2604], ["H", 0.8333, 0.5, 0.2604], ["H", 0.0, 0.8333, 0.2604], ["H", 0.0, 0.3333, 0.2604], ["O", 0.7844, 0.5626, 0.7442], ["O", 0.2797, 0.7918, 0.7775], ["O", 0.4995, 0.6709, 0.6891], ["Ta", 0.4911, 0.3136, 0.6705], ["O", 0.8465, 0.9561, 0.8514], ["O", 0.5162, 0.5012, 0.6428], ["O", 0.3221, 0.8205, 0.6953], ["O", 0.1595, 0.8132, 0.9634], ["O", 0.1376, 0.0223, 0.6918], ["O", 0.5784, 0.2392, 0.856], ["O", 0.6101, 0.9661, 0.9067], ["Ta", 0.8723, 0.5344, 0.7115], ["O", 0.2547, 0.9516, 0.7364], ["O", 0.1729, 0.4619, 0.695], ["Ta", 0.9253, 0.146, 0.837], ["O", 0.189, 0.1998, 0.9154], ["Si", 0.4561, 0.5798, 0.8324], ["Ta", 0.7982, 0.7655, 0.8645], ["O", 0.4926, 0.9823, 0.6422], ["O", 0.1205, 0.1224, 0.748], ["O", 0.6496, 0.1787, 0.7433], ["O", 0.4084, 0.233, 0.7558], ["Ta", 0.2549, 0.2686, 0.8759], ["O", 0.6572, 0.4008, 0.7891], ["O", 0.3437, 0.4356, 0.851], ["Ta", 0.4687, 0.8402, 0.6708], ["O", 0.1476, 0.3288, 0.6423], ["O", 0.5306, 0.6703, 0.9193], ["O", 0.9941, 0.8208, 0.8545], ["Ta", 0.1422, 0.6812, 0.9322], ["O", 0.9958, 0.5209, 0.9657], ["O", 0.6005, 0.69, 0.8511], ["Ta", 0.6408, 0.5667, 0.7715], ["O", 0.7456, 0.5574, 0.8604], ["O", 0.3176, 0.1763, 0.9643], ["O", 0.7521, 0.7699, 0.7789], ["O", 0.2307, 0.1027, 0.858], ["O", 0.519, 0.5416, 0.7415], ["Ta", 0.7751, 0.1281, 0.7189], ["O", 0.0747, 0.2901, 0.8094], ["Si", 0.1772, 0.1806, 0.9505], ["O", 0.9215, 0.2606, 0.7512], ["O", 0.9793, 0.6919, 0.6878], ["O", 0.651, 0.8116, 0.9635], ["O", 0.5108, 0.5314, 0.8035], ["O", 0.8242, 0.693, 0.6412], ["Ta", 0.2424, 0.7628, 0.7365], ["O", 0.114, 0.7938, 0.9039], ["O", 0.853, 0.1921, 0.6422], ["O", 0.3458, 0.6897, 0.6424], ["O", 0.708, 0.2632, 0.9044], ["O", 0.2548, 0.8386, 0.837], ["Ta", 0.4987, 0.8194, 0.9344], ["O", 0.5293, 0.5103, 0.9648], ["O", 0.8242, 0.8182, 0.6893], ["Ta", 0.8271, 0.3645, 0.9381], ["O", 0.7246, 0.4998, 0.9209], ["O", 0.4755, 0.064, 0.7999], ["O", 0.5877, 0.8867, 0.7892], ["O", 0.3619, 0.6796, 0.7361], ["Ta", 0.5842, 0.0724, 0.8741], ["Ta", 0.011, 0.8702, 0.668], ["Ta", 0.0634, 0.2428, 0.7689], ["O", 0.1719, 0.3198, 0.9647], ["O", 0.6363, 0.3211, 0.6434], ["O", 0.4571, 0.3607, 0.8926], ["O", 0.0012, 0.4847, 0.6437], ["O", 0.669, 0.5042, 0.6887], ["O", 0.3219, 0.6754, 0.9639], ["Ta", 0.6642, 0.6719, 0.6705], ["O", 0.8509, 0.3548, 0.6985], ["Si", 0.7423, 0.9182, 0.7768], ["Ta", 0.4138, 0.8517, 0.81], ["O", 0.6295, 0.9934, 0.6934], ["O", 0.9399, 0.1739, 0.6955], ["Ta", 0.6773, 0.6395, 0.9374], ["O", 0.8005, 0.7754, 0.9049], ["O", 0.3454, 0.1966, 0.6422], ["O", 0.0539, 0.6074, 0.7342], ["O", 0.8452, 0.2213, 0.9609], ["Ta", 0.5537, 0.2146, 0.7735], ["Ta", 0.6378, 0.3912, 0.8826], ["O", 0.8292, 0.6905, 0.9657], ["O", 0.5086, 0.9701, 0.9629], ["Ta", 0.0092, 0.3358, 0.6682], ["O", 0.9942, 0.5, 0.9146], ["O", 0.7863, 0.1811, 0.85], ["O", 0.3727, 0.6634, 0.8217], ["O", 0.6864, 0.3478, 0.9659], ["O", 0.9897, 0.9928, 0.6405], ["O", 0.88, 0.0511, 0.7944], ["O", 0.7611, 0.9749, 0.7429], ["O", 0.0329, 0.0342, 0.9631], ["O", 0.6429, 0.8131, 0.6425], ["Ta", 0.3357, 0.5038, 0.7188], ["Ta", 0.271, 0.1251, 0.7232], ["O", 0.3894, 0.008, 0.8853], ["O", 0.3191, 0.7392, 0.9129], ["O", 0.4502, 0.1695, 0.6975], ["O", 0.3521, 0.3391, 0.7], ["O", 0.1409, 0.8454, 0.6419], ["Ta", 0.1935, 0.9058, 0.8675], ["O", 0.2282, 0.4049, 0.7532], ["O", 0.5339, 0.9348, 0.8457], ["O", 0.0664, 0.2373, 0.8671]]}, "structure_after_r2scan": {"lattice_angstrom": [[9.228, 5.328, 0.0], [-9.228, 5.328, 0.0], [0.0, 0.0, 45.214]], "sites_fractional": [["Si", 0.9985, 0.4961, 0.6075], ["Si", 0.161, 0.8323, 0.6059], ["Si", 0.9958, 0.9977, 0.6048], ["Si", 0.1622, 0.3302, 0.6056], ["Si", 0.3319, 0.6666, 0.6063], ["Si", 0.332, 0.1683, 0.6058], ["Si", 0.4992, 0.497, 0.6058], ["Si", 0.6609, 0.8289, 0.6059], ["Si", 0.4969, 0.9955, 0.6061], ["Si", 0.6614, 0.3288, 0.6067], ["Si", 0.83, 0.6676, 0.6049], ["Si", 0.8333, 0.1677, 0.6063], ["C", 0.1636, 0.6653, 0.5933], ["C", 0.331, 0.9993, 0.5931], ["C", 0.1643, 0.165, 0.5922], ["C", 0.3316, 0.4982, 0.5933], ["C", 0.4977, 0.8313, 0.5915], ["C", 0.4985, 0.3321, 0.5915], ["C", 0.6629, 0.6645, 0.5916], ["C", 0.8286, 0.9978, 0.5928], ["C", 0.6642, 0.1642, 0.593], ["C", 0.831, 0.4981, 0.594], ["C", 0.9966, 0.8318, 0.5909], ["C", 0.9985, 0.3328, 0.5913], ["Si", 0.1659, 0.6661, 0.551], ["Si", 0.333, 0.9999, 0.5508], ["Si", 0.1663, 0.1664, 0.5504], ["Si", 0.3331, 0.4997, 0.5508], ["Si", 0.4998, 0.833, 0.5503], ["Si", 0.4999, 0.3332, 0.5502], ["Si", 0.6658, 0.6662, 0.5502], ["Si", 0.832, 0.9995, 0.5506], ["Si", 0.6662, 0.1661, 0.5508], ["Si", 0.833, 0.4994, 0.5511], ["Si", 0.9994, 0.8329, 0.5499], ["Si", 0.9998, 0.3334, 0.5503], ["C", 0.1667, 0.5, 0.5366], ["C", 0.3333, 0.8333, 0.5366], ["C", 0.1667, 1.0, 0.5366], ["C", 0.3333, 0.3333, 0.5366], ["C", 0.5, 0.6667, 0.5366], ["C", 0.5, 0.1667, 0.5366], ["C", 0.6667, 0.5, 0.5366], ["C", 0.8333, 0.8333, 0.5366], ["C", 0.6667, 1.0, 0.5366], ["C", 0.8333, 0.3333, 0.5366], ["C", 0.0, 0.6667, 0.5366], ["C", 0.0, 0.1667, 0.5366], ["Si", 0.1667, 0.5, 0.4947], ["Si", 0.3333, 0.8333, 0.4947], ["Si", 0.1667, 1.0, 0.4947], ["Si", 0.3333, 0.3333, 0.4947], ["Si", 0.5, 0.6667, 0.4947], ["Si", 0.5, 0.1667, 0.4947], ["Si", 0.6667, 0.5, 0.4947], ["Si", 0.8333, 0.8333, 0.4947], ["Si", 0.6667, 1.0, 0.4947], ["Si", 0.8333, 0.3333, 0.4947], ["Si", 0.0, 0.6667, 0.4947], ["Si", 0.0, 0.1667, 0.4947], ["C", 0.1667, 0.6667, 0.4808], ["C", 0.3333, 0.0, 0.4808], ["C", 0.1667, 0.1667, 0.4808], ["C", 0.3333, 0.5, 0.4808], ["C", 0.5, 0.8333, 0.4808], ["C", 0.5, 0.3333, 0.4808], ["C", 0.6667, 0.6667, 0.4808], ["C", 0.8333, 0.0, 0.4808], ["C", 0.6667, 0.1667, 0.4808], ["C", 0.8333, 0.5, 0.4808], ["C", 0.0, 0.8333, 0.4808], ["C", 0.0, 0.3333, 0.4808], ["Si", 0.1667, 0.6667, 0.439], ["Si", 0.3333, 0.0, 0.439], ["Si", 0.1667, 0.1667, 0.439], ["Si", 0.3333, 0.5, 0.439], ["Si", 0.5, 0.8333, 0.439], ["Si", 0.5, 0.3333, 0.439], ["Si", 0.6667, 0.6667, 0.439], ["Si", 0.8333, 0.0, 0.439], ["Si", 0.6667, 0.1667, 0.439], ["Si", 0.8333, 0.5, 0.439], ["Si", 0.0, 0.8333, 0.439], ["Si", 0.0, 0.3333, 0.439], ["C", 1.0, 0.5, 0.4252], ["C", 0.1667, 0.8333, 0.4252], ["C", 0.0, 0.0, 0.4252], ["C", 0.1667, 0.3333, 0.4252], ["C", 0.3333, 0.6667, 0.4252], ["C", 0.3333, 0.1667, 0.4252], ["C", 0.5, 0.5, 0.4252], ["C", 0.6667, 0.8333, 0.4252], ["C", 0.5, 1.0, 0.4252], ["C", 0.6667, 0.3333, 0.4252], ["C", 0.8333, 0.6667, 0.4252], ["C", 0.8333, 0.1667, 0.4252], ["Si", 1.0, 0.5, 0.3834], ["Si", 0.1667, 0.8333, 0.3834], ["Si", 0.0, 0.0, 0.3834], ["Si", 0.1667, 0.3333, 0.3834], ["Si", 0.3333, 0.6667, 0.3834], ["Si", 0.3333, 0.1667, 0.3834], ["Si", 0.5, 0.5, 0.3834], ["Si", 0.6667, 0.8333, 0.3834], ["Si", 0.5, 1.0, 0.3834], ["Si", 0.6667, 0.3333, 0.3834], ["Si", 0.8333, 0.6667, 0.3834], ["Si", 0.8333, 0.1667, 0.3834], ["C", 0.1667, 0.6667, 0.3694], ["C", 0.3333, 0.0, 0.3694], ["C", 0.1667, 0.1667, 0.3694], ["C", 0.3333, 0.5, 0.3694], ["C", 0.5, 0.8333, 0.3694], ["C", 0.5, 0.3333, 0.3694], ["C", 0.6667, 0.6667, 0.3694], ["C", 0.8333, 0.0, 0.3694], ["C", 0.6667, 0.1667, 0.3694], ["C", 0.8333, 0.5, 0.3694], ["C", 0.0, 0.8333, 0.3694], ["C", 0.0, 0.3333, 0.3694], ["H", 0.1667, 0.6667, 0.3457], ["H", 0.3333, 0.0, 0.3457], ["H", 0.1667, 0.1667, 0.3457], ["H", 0.3333, 0.5, 0.3457], ["H", 0.5, 0.8333, 0.3457], ["H", 0.5, 0.3333, 0.3457], ["H", 0.6667, 0.6667, 0.3457], ["H", 0.8333, 0.0, 0.3457], ["H", 0.6667, 0.1667, 0.3457], ["H", 0.8333, 0.5, 0.3457], ["H", 0.0, 0.8333, 0.3457], ["H", 0.0, 0.3333, 0.3457], ["Si", 0.0014, 0.5053, 0.0024], ["Si", 0.167, 0.8307, 0.9993], ["Si", 0.0057, 0.0045, 0.9993], ["Si", 0.1696, 0.3337, 0.0007], ["Si", 0.3318, 0.6664, 0.0], ["Si", 0.3343, 0.1671, 0.0005], ["Si", 0.5053, 0.5004, 0.0003], ["Si", 0.6657, 0.8302, 0.9999], ["Si", 0.5027, 0.9943, 0.9982], ["Si", 0.6694, 0.3347, 0.0015], ["Si", 0.8352, 0.6719, 0.0016], ["Si", 0.8366, 0.1745, 0.998], ["C", 0.1686, 0.6681, 0.015], ["C", 0.3362, 0.9993, 0.012], ["C", 0.1686, 0.1678, 0.0152], ["C", 0.3363, 0.501, 0.013], ["C", 0.5006, 0.8308, 0.0141], ["C", 0.5013, 0.3324, 0.014], ["C", 0.6679, 0.6679, 0.0151], ["C", 0.835, 0.0032, 0.011], ["C", 0.6673, 0.165, 0.013], ["C", 0.8338, 0.5033, 0.0151], ["C", 0.0039, 0.8373, 0.0135], ["C", 0.0026, 0.3361, 0.0135], ["Si", 0.1672, 0.6672, 0.0561], ["Si", 0.3339, 0.9995, 0.0549], ["Si", 0.1668, 0.1665, 0.0561], ["Si", 0.3341, 0.5003, 0.0554], ["Si", 0.4999, 0.8327, 0.0555], ["Si", 0.5, 0.333, 0.0557], ["Si", 0.6664, 0.6667, 0.0561], ["Si", 0.8335, 0.0009, 0.0547], ["Si", 0.6666, 0.1655, 0.0552], ["Si", 0.8332, 0.5008, 0.0563], ["Si", 0.0011, 0.8344, 0.0555], ["Si", 0.0002, 0.3332, 0.0556], ["C", 0.1667, 0.5, 0.0695], ["C", 0.3333, 0.8333, 0.0695], ["C", 0.1667, 1.0, 0.0695], ["C", 0.3333, 0.3333, 0.0695], ["C", 0.5, 0.6667, 0.0695], ["C", 0.5, 0.1667, 0.0695], ["C", 0.6667, 0.5, 0.0695], ["C", 0.8333, 0.8333, 0.0695], ["C", 0.6667, 1.0, 0.0695], ["C", 0.8333, 0.3333, 0.0695], ["C", 0.0, 0.6667, 0.0695], ["C", 0.0, 0.1667, 0.0695], ["Si", 0.1667, 0.5, 0.1114], ["Si", 0.3333, 0.8333, 0.1114], ["Si", 0.1667, 1.0, 0.1114], ["Si", 0.3333, 0.3333, 0.1114], ["Si", 0.5, 0.6667, 0.1114], ["Si", 0.5, 0.1667, 0.1114], ["Si", 0.6667, 0.5, 0.1114], ["Si", 0.8333, 0.8333, 0.1114], ["Si", 0.6667, 1.0, 0.1114], ["Si", 0.8333, 0.3333, 0.1114], ["Si", 0.0, 0.6667, 0.1114], ["Si", 0.0, 0.1667, 0.1114], ["C", 0.1667, 0.6667, 0.1253], ["C", 0.3333, 0.0, 0.1253], ["C", 0.1667, 0.1667, 0.1253], ["C", 0.3333, 0.5, 0.1253], ["C", 0.5, 0.8333, 0.1253], ["C", 0.5, 0.3333, 0.1253], ["C", 0.6667, 0.6667, 0.1253], ["C", 0.8333, 0.0, 0.1253], ["C", 0.6667, 0.1667, 0.1253], ["C", 0.8333, 0.5, 0.1253], ["C", 0.0, 0.8333, 0.1253], ["C", 0.0, 0.3333, 0.1253], ["Si", 0.1667, 0.6667, 0.1671], ["Si", 0.3333, 0.0, 0.1671], ["Si", 0.1667, 0.1667, 0.1671], ["Si", 0.3333, 0.5, 0.1671], ["Si", 0.5, 0.8333, 0.1671], ["Si", 0.5, 0.3333, 0.1671], ["Si", 0.6667, 0.6667, 0.1671], ["Si", 0.8333, 0.0, 0.1671], ["Si", 0.6667, 0.1667, 0.1671], ["Si", 0.8333, 0.5, 0.1671], ["Si", 0.0, 0.8333, 0.1671], ["Si", 0.0, 0.3333, 0.1671], ["C", 1.0, 0.5, 0.1809], ["C", 0.1667, 0.8333, 0.1809], ["C", 0.0, 0.0, 0.1809], ["C", 0.1667, 0.3333, 0.1809], ["C", 0.3333, 0.6667, 0.1809], ["C", 0.3333, 0.1667, 0.1809], ["C", 0.5, 0.5, 0.1809], ["C", 0.6667, 0.8333, 0.1809], ["C", 0.5, 1.0, 0.1809], ["C", 0.6667, 0.3333, 0.1809], ["C", 0.8333, 0.6667, 0.1809], ["C", 0.8333, 0.1667, 0.1809], ["Si", 1.0, 0.5, 0.2227], ["Si", 0.1667, 0.8333, 0.2227], ["Si", 0.0, 0.0, 0.2227], ["Si", 0.1667, 0.3333, 0.2227], ["Si", 0.3333, 0.6667, 0.2227], ["Si", 0.3333, 0.1667, 0.2227], ["Si", 0.5, 0.5, 0.2227], ["Si", 0.6667, 0.8333, 0.2227], ["Si", 0.5, 1.0, 0.2227], ["Si", 0.6667, 0.3333, 0.2227], ["Si", 0.8333, 0.6667, 0.2227], ["Si", 0.8333, 0.1667, 0.2227], ["C", 0.1667, 0.6667, 0.2367], ["C", 0.3333, 0.0, 0.2367], ["C", 0.1667, 0.1667, 0.2367], ["C", 0.3333, 0.5, 0.2367], ["C", 0.5, 0.8333, 0.2367], ["C", 0.5, 0.3333, 0.2367], ["C", 0.6667, 0.6667, 0.2367], ["C", 0.8333, 0.0, 0.2367], ["C", 0.6667, 0.1667, 0.2367], ["C", 0.8333, 0.5, 0.2367], ["C", 0.0, 0.8333, 0.2367], ["C", 0.0, 0.3333, 0.2367], ["H", 0.1667, 0.6667, 0.2604], ["H", 0.3333, 0.0, 0.2604], ["H", 0.1667, 0.1667, 0.2604], ["H", 0.3333, 0.5, 0.2604], ["H", 0.5, 0.8333, 0.2604], ["H", 0.5, 0.3333, 0.2604], ["H", 0.6667, 0.6667, 0.2604], ["H", 0.8333, 0.0, 0.2604], ["H", 0.6667, 0.1667, 0.2604], ["H", 0.8333, 0.5, 0.2604], ["H", 0.0, 0.8333, 0.2604], ["H", 0.0, 0.3333, 0.2604], ["O", 0.7831, 0.5453, 0.7431], ["O", 0.2821, 0.7776, 0.7781], ["O", 0.4988, 0.6606, 0.6889], ["Ta", 0.4942, 0.3064, 0.6696], ["O", 0.8536, 0.939, 0.8493], ["O", 0.5166, 0.4949, 0.6425], ["O", 0.3251, 0.8071, 0.6956], ["O", 0.16, 0.808, 0.9634], ["O", 0.1422, 0.0066, 0.6925], ["O", 0.5895, 0.2299, 0.8556], ["O", 0.6245, 0.9635, 0.9069], ["Ta", 0.8801, 0.5248, 0.7116], ["O", 0.2723, 0.9463, 0.7366], ["O", 0.1747, 0.4511, 0.6944], ["Ta", 0.9323, 0.1303, 0.8362], ["O", 0.1918, 0.1923, 0.9156], ["Si", 0.4615, 0.5648, 0.8324], ["Ta", 0.8067, 0.7509, 0.8642], ["O", 0.4911, 0.9755, 0.6422], ["O", 0.1266, 0.106, 0.748], ["O", 0.6533, 0.166, 0.7429], ["O", 0.417, 0.2248, 0.7554], ["Ta", 0.2618, 0.2558, 0.8763], ["O", 0.6626, 0.3867, 0.7887], ["O", 0.3488, 0.4199, 0.8506], ["Ta", 0.4699, 0.8309, 0.67], ["O", 0.1478, 0.3227, 0.6418], ["O", 0.5365, 0.6674, 0.919], ["O", 0.0038, 0.8084, 0.855], ["Ta", 0.152, 0.6742, 0.9335], ["O", 0.9957, 0.5166, 0.9662], ["O", 0.6074, 0.6718, 0.8509], ["Ta", 0.6411, 0.5503, 0.771], ["O", 0.7581, 0.5447, 0.8605], ["O", 0.318, 0.1732, 0.9644], ["O", 0.7554, 0.7536, 0.7781], ["O", 0.2397, 0.09, 0.8587], ["O", 0.5209, 0.5308, 0.7411], ["Ta", 0.7777, 0.1137, 0.7186], ["O", 0.0829, 0.2717, 0.8087], ["Si", 0.1775, 0.1767, 0.9508], ["O", 0.9261, 0.2451, 0.7505], ["O", 0.9781, 0.6815, 0.6874], ["O", 0.652, 0.8082, 0.9635], ["O", 0.5116, 0.5144, 0.803], ["O", 0.8248, 0.6886, 0.641], ["Ta", 0.2476, 0.752, 0.737], ["O", 0.1245, 0.7876, 0.9047], ["O", 0.8514, 0.1853, 0.6419], ["O", 0.3437, 0.6816, 0.6421], ["O", 0.7185, 0.2581, 0.9045], ["O", 0.2626, 0.823, 0.8379], ["Ta", 0.5067, 0.8191, 0.9343], ["O", 0.5306, 0.5054, 0.9645], ["O", 0.8251, 0.8114, 0.6891], ["Ta", 0.8344, 0.3593, 0.9388], ["O", 0.7297, 0.4941, 0.9208], ["O", 0.4793, 0.0486, 0.7998], ["O", 0.5902, 0.8696, 0.7886], ["O", 0.3641, 0.6669, 0.7365], ["Ta", 0.5967, 0.0641, 0.8737], ["Ta", 0.011, 0.862, 0.6678], ["Ta", 0.0677, 0.2254, 0.7682], ["O", 0.1716, 0.3163, 0.9644], ["O", 0.6386, 0.3151, 0.6428], ["O", 0.4639, 0.347, 0.8929], ["O", 0.0005, 0.478, 0.6436], ["O", 0.6667, 0.4957, 0.6879], ["O", 0.3203, 0.6705, 0.9637], ["Ta", 0.6655, 0.6638, 0.6704], ["O", 0.8529, 0.3439, 0.698], ["Si", 0.7448, 0.9016, 0.776], ["Ta", 0.419, 0.8378, 0.8104], ["O", 0.6322, 0.9827, 0.6928], ["O", 0.9413, 0.1634, 0.6945], ["Ta", 0.6792, 0.6318, 0.9373], ["O", 0.806, 0.766, 0.9044], ["O", 0.3451, 0.191, 0.642], ["O", 0.0575, 0.5966, 0.7342], ["O", 0.8477, 0.2143, 0.9612], ["Ta", 0.5584, 0.2005, 0.7735], ["Ta", 0.646, 0.3799, 0.8828], ["O", 0.8301, 0.6886, 0.9657], ["O", 0.5098, 0.9668, 0.9626], ["Ta", 0.0082, 0.3268, 0.6673], ["O", 0.0054, 0.4935, 0.9153], ["O", 0.7952, 0.1681, 0.8496], ["O", 0.3791, 0.6502, 0.8223], ["O", 0.6902, 0.3431, 0.9657], ["O", 0.9926, 0.9883, 0.6408], ["O", 0.8832, 0.0349, 0.7931], ["O", 0.7616, 0.9583, 0.742], ["O", 0.0327, 0.0308, 0.9631], ["O", 0.6408, 0.8063, 0.6426], ["Ta", 0.337, 0.4926, 0.718], ["Ta", 0.2805, 0.1155, 0.7228], ["O", 0.4016, 0.9974, 0.8848], ["O", 0.3284, 0.7363, 0.9127], ["O", 0.4547, 0.1611, 0.6964], ["O", 0.353, 0.327, 0.7], ["O", 0.1397, 0.8369, 0.6417], ["Ta", 0.203, 0.8934, 0.8682], ["O", 0.229, 0.3898, 0.7519], ["O", 0.5432, 0.924, 0.8455], ["O", 0.0715, 0.2193, 0.8664]]}, "definitions": "The barrier for holes is the channel's valence edge less the insulator's, and that for electrons is the insulator's conduction edge less the channel's. By our own rule, the glass's valence edge passes over one filled level for every 20 anions, which in oxides usually puts it 0.2 to 0.7 eV under the highest, and with nitrogen can put it further. Its conduction edge passes over up to as many empty levels that are spread over fewer than ten atoms.", "run_times": ["r²SCAN and HSE06 on the channel's crystal (8 atoms): 8 s on 16 vCPUs (Intel Xeon).", "melt, quench and vibrations of the glass with PET-MAD, 6 runs (100 atoms): 1,555 to 1,980 s each on 4 vCPUs (AMD EPYC).", "r²SCAN relaxation of the glass in the DFT code, 6 runs (100 atoms): 198 to 371 s each on 16 vCPUs (AMD EPYC, Intel Xeon).", "levels of the glass in the DFT code, once with HSE06 and twice with dielectric-dependent PBE0, 6 runs (100 atoms): 230 to 503 s each on 16 vCPUs (AMD EPYC, Intel Xeon).", "melt and quench of the insulator on the channel with PET-MAD, 10 runs (273 atoms): 655 to 1,589 s each on 16 vCPUs (AMD EPYC, Intel Xeon).", "r²SCAN relaxation of the stack in the DFT code, 10 runs (369 atoms): 170 to 363 s each on 16 vCPUs (AMD EPYC, Intel Xeon)."]}